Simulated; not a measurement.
{"formula": "Ir5Al6", "space_group": "Immm", "property": "electric field gradients and quadrupole couplings", "method": {"name": "r²SCAN", "program": "dft", "known_error": "In our tests on 74 crystals, 83 quadrupole couplings of various elements lay typically 10% from the measured ones, and within 25% four times in five, though small ones can be far off."}, "notes": ["Spin–orbit coupling is left out, which can move the gradients at and beside Ir. In our tests it moved some heavy elements' by next to nothing, and Bi's in Bi₂Se₃ by over half."], "caution": "Some of these results are doubtful; see the notes after them.", "values": {"sites": null}, "structure": {"cell": {"a": 4.232, "b": 5.846, "c": 12.687}, "sites": [["Ir", "2a", 0, 0, 0], ["Ir", "4i", 0, 0, 0.3295], ["Ir", "4j", 0.5, 0, 0.162], ["Al", "4h", 0, 0.2313, 0.5], ["Al", "8l", 0, 0.2595, 0.1624]], "relaxed_in": "r²SCAN", "starting_structure": "a calculated one from the Alexandria database"}, "ground_state": {"method": "r²SCAN", "program": "dft", "energy_above_hull_meV_per_atom": 8, "magnetic_order": "none"}, "notes_on_the_results": {"notes": ["The gradients are for atoms at rest. Vzz is the tensor's principal value of largest size, in 10²¹ V/m², and η its asymmetry. C_Q is the size of eQVzz/h, for ¹⁹¹Ir, which has spin 3/2 and Q = +816 mb (Stone, IAEA, INDC(NDS)-0833, 2021). A site's number counts its element's sites in the structure's order. None is given as a value, since a gradient at Ir didn't settle.", "At Ir1, Vzz = +18.1 along b and η = 0.05, so ¹⁹¹Ir has C_Q = 358 MHz and its NQR line at 179 MHz.", "At Ir2, Vzz = +2.82 along a and η = 0.33, so ¹⁹¹Ir has C_Q = 55.6 MHz and its NQR line at 28.3 MHz. A coarser mesh of k-points changes it by 12%.", "The gradient at Ir3 didn't settle, since its Vzz of about −1.45 changes by 0.45 on a coarser mesh of k-points.", "By Löwdin's projections, Ir1's d orbitals hold 8.28 electrons, and dxy + dx²−y² − (dxz + dyz)/2 − dz² is −0.15, with z along the axis of Vzz; Ir2's d orbitals hold 8.23 electrons, and dxy + dx²−y² − (dxz + dyz)/2 − dz² is −0.03, with z along the axis of Vzz. These counts move charge from anions to cations, so they compare only between sites with like neighbours, and to about 0.03 electron. A positive imbalance makes Vzz more positive, but uneven p orbitals, which aren't counted, often outweigh it.", "Vzz at other sites: Al1 +2.66, Al2 +1.88.", "At another element's site that isn't called unsure, a coarser mesh of k-points may change the gradient by up to a quarter, or by 0.04 × 10²¹ V/m² where it is small."]}, "run_times": {"this_property": ["r²SCAN single point with electric field gradients (11 atoms, 1,125 k-points, 800 eV cutoff): 24 s on 16 vCPUs (AMD EPYC).", "r²SCAN single point with electric field gradients (11 atoms, 560 k-points, 800 eV cutoff): 62 s on 4 vCPUs (AMD EPYC).", "r²SCAN single point (11 atoms, 560 k-points): 25 s on 4 vCPUs (AMD EPYC).", "Together these used 12 vCPU-minutes."]}}